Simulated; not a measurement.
{"series": "A free film of HfO2, 6 layers of cations thick, with 8 in each, at its crystal's own lattice, doped with 1 × (1 Si for Hf) in the cell", "what_changes": "the phase and its face", "about": "These values are gathered from the members' own records, and the series may have further members that aren't given here. A pair of members is compared in the methods that have both. The methods disagree on it if two put it in opposite orders, each by more than any stated margin, and it's otherwise too close to tell if one is within that margin. Signs are counted likewise. A percentage is null where the mean size is within the margin. Agreement between methods doesn't show that they're right.", "quantities": [{"quantity": "the segregation energy from the middle to the top layer, in eV for each atom of the first-named dopant", "methods_and_checks": ["Single points, in VASP unless another code is named, on r²SCAN+rVV10 structures that the learned potential PET-MAD searched, at 0 K with static nuclei. One-shot HSE06 is HSE06's energy and levels on r²SCAN+rVV10's orbitals, without self-consistency. Each member is in the lowest form that was found to keep its phase and its dopants' depth, and their sites in those needn't be alike. r²SCAN+rVV10's segregation energies, against 4 estimated from annealed surfaces (Y in ZrO2 and Al2O3, Ca in MgO and Mg in Al2O3): 143% off on average (our mark is 50%), and 3 are too large in size; 4 of 4 have the right sign. This missed our marks. Their trends across dopants, and the solution energies, are unchecked. A search with twice the effort, from another seed, found a lower form, by over 0.05 eV a cell, in 3 of 35 of the dopants' depths that keep their phase. The largest gain was 1.05 eV a cell, or 70% of their mean solution energy."], "members": [{"member": "monoclinic (P2₁/c), (-111)", "r²SCAN+rVV10": -1.294, "r²SCAN": -1.262, "PBEsol": -1.185, "LDA": -1.234, "one-shot HSE06": -1.345}, {"member": "polar orthorhombic (Pca2₁), (111), with 2 × (OH⁻ added on the polarisation's positive face and H⁺ added on its negative one)", "note": "Its top is the polarisation's negative face.", "r²SCAN+rVV10": -1.386, "r²SCAN": -1.458, "PBEsol": -1.18, "LDA": -1.045, "one-shot HSE06": -1.458}, {"member": "tetragonal (P4₂/nmc), (101)", "note": "Its record lists doubts.", "r²SCAN+rVV10": -0.263, "r²SCAN": -0.403, "PBEsol": -0.208, "LDA": 0.072, "one-shot HSE06": -0.466}], "agreement": {"margin": 0.03, "all methods": {"on_each_member's_sign": {"agree": 2, "disagree": 1}, "on_each_pair's_order": {"agree": 2, "disagree": 1}}, "r²SCAN against r²SCAN+rVV10": {"on_each_member's_sign": {"agree": 3, "disagree": 0}, "on_each_pair's_order": {"agree": 3, "disagree": 0}, "mean_difference": -0.06, "mean_absolute_difference_as_percent_of_the_mean_size": 8.3, "mean_absolute_difference_in_changes_between_members_as_percent_of_their_mean_size": 15.3}, "PBEsol against r²SCAN+rVV10": {"on_each_member's_sign": {"agree": 3, "disagree": 0}, "on_each_pair's_order": {"agree": 2, "disagree": 0, "too_close_to_tell": 1}, "mean_difference": 0.123, "mean_absolute_difference_as_percent_of_the_mean_size": 12.6, "mean_absolute_difference_in_changes_between_members_as_percent_of_their_mean_size": 13.4}, "LDA against r²SCAN+rVV10": {"on_each_member's_sign": {"agree": 2, "disagree": 1}, "on_each_pair's_order": {"agree": 2, "disagree": 1}, "mean_difference": 0.245, "mean_absolute_difference_as_percent_of_the_mean_size": 25.0, "mean_absolute_difference_in_changes_between_members_as_percent_of_their_mean_size": 25.0}, "one-shot HSE06 against r²SCAN+rVV10": {"on_each_member's_sign": {"agree": 3, "disagree": 0}, "on_each_pair's_order": {"agree": 3, "disagree": 0}, "mean_difference": -0.109, "mean_absolute_difference_as_percent_of_the_mean_size": 11.1, "mean_absolute_difference_in_changes_between_members_as_percent_of_their_mean_size": 13.5}}}, {"quantity": "the segregation energy from the middle to the second layer, in eV for each atom of the first-named dopant", "methods_and_checks": ["Single points, in VASP unless another code is named, on r²SCAN+rVV10 structures that the learned potential PET-MAD searched, at 0 K with static nuclei. One-shot HSE06 is HSE06's energy and levels on r²SCAN+rVV10's orbitals, without self-consistency. Each member is in the lowest form that was found to keep its phase and its dopants' depth, and their sites in those needn't be alike. r²SCAN+rVV10's segregation energies, against 4 estimated from annealed surfaces (Y in ZrO2 and Al2O3, Ca in MgO and Mg in Al2O3): 143% off on average (our mark is 50%), and 3 are too large in size; 4 of 4 have the right sign. This missed our marks. Their trends across dopants, and the solution energies, are unchecked. A search with twice the effort, from another seed, found a lower form, by over 0.05 eV a cell, in 3 of 35 of the dopants' depths that keep their phase. The largest gain was 1.05 eV a cell, or 70% of their mean solution energy."], "members": [{"member": "monoclinic (P2₁/c), (-111)", "r²SCAN+rVV10": -0.155, "r²SCAN": -0.068, "PBEsol": -0.206, "LDA": -0.323, "one-shot HSE06": -0.022}, {"member": "tetragonal (P4₂/nmc), (101)", "note": "Its record lists doubts.", "r²SCAN+rVV10": -0.242, "r²SCAN": -0.258, "PBEsol": -0.227, "LDA": -0.259, "one-shot HSE06": -0.312}], "agreement": {"margin": 0.03, "all methods": {"on_each_member's_sign": {"agree": 1, "disagree": 0, "too_close_to_tell": 1}, "on_each_pair's_order": {"agree": 0, "disagree": 1}}, "r²SCAN against r²SCAN+rVV10": {"on_each_member's_sign": {"agree": 2, "disagree": 0}, "on_each_pair's_order": {"agree": 1, "disagree": 0}, "mean_difference": 0.0355, "mean_absolute_difference_as_percent_of_the_mean_size": 25.9, "mean_absolute_difference_in_changes_between_members_as_percent_of_their_mean_size": 118.4}, "PBEsol against r²SCAN+rVV10": {"on_each_member's_sign": {"agree": 2, "disagree": 0}, "on_each_pair's_order": {"agree": 0, "disagree": 0, "too_close_to_tell": 1}, "mean_difference": -0.018, "mean_absolute_difference_as_percent_of_the_mean_size": 16.6, "mean_absolute_difference_in_changes_between_members_as_percent_of_their_mean_size": 75.9}, "LDA against r²SCAN+rVV10": {"on_each_member's_sign": {"agree": 2, "disagree": 0}, "on_each_pair's_order": {"agree": 0, "disagree": 1}, "mean_difference": -0.0925, "mean_absolute_difference_as_percent_of_the_mean_size": 46.6, "mean_absolute_difference_in_changes_between_members_as_percent_of_their_mean_size": 173.6}, "one-shot HSE06 against r²SCAN+rVV10": {"on_each_member's_sign": {"agree": 1, "disagree": 0, "too_close_to_tell": 1}, "on_each_pair's_order": {"agree": 1, "disagree": 0}, "mean_difference": 0.0315, "mean_absolute_difference_as_percent_of_the_mean_size": 51.1, "mean_absolute_difference_in_changes_between_members_as_percent_of_their_mean_size": 233.3}}}, {"quantity": "the segregation energy from the second to the top layer, in eV for each atom of the first-named dopant", "methods_and_checks": ["Single points, in VASP unless another code is named, on r²SCAN+rVV10 structures that the learned potential PET-MAD searched, at 0 K with static nuclei. One-shot HSE06 is HSE06's energy and levels on r²SCAN+rVV10's orbitals, without self-consistency. Each member is in the lowest form that was found to keep its phase and its dopants' depth, and their sites in those needn't be alike. r²SCAN+rVV10's segregation energies, against 4 estimated from annealed surfaces (Y in ZrO2 and Al2O3, Ca in MgO and Mg in Al2O3): 143% off on average (our mark is 50%), and 3 are too large in size; 4 of 4 have the right sign. This missed our marks. Their trends across dopants, and the solution energies, are unchecked. A search with twice the effort, from another seed, found a lower form, by over 0.05 eV a cell, in 3 of 35 of the dopants' depths that keep their phase. The largest gain was 1.05 eV a cell, or 70% of their mean solution energy."], "members": [{"member": "monoclinic (P2₁/c), (-111)", "r²SCAN+rVV10": -1.139, "r²SCAN": -1.194, "PBEsol": -0.979, "LDA": -0.911, "one-shot HSE06": -1.323}, {"member": "tetragonal (P4₂/nmc), (101)", "note": "Its record lists doubts.", "r²SCAN+rVV10": -0.021, "r²SCAN": -0.145, "PBEsol": 0.019, "LDA": 0.332, "one-shot HSE06": -0.154}], "agreement": {"margin": 0.03, "all methods": {"on_each_member's_sign": {"agree": 1, "disagree": 1}, "on_each_pair's_order": {"agree": 1, "disagree": 0}}, "r²SCAN against r²SCAN+rVV10": {"on_each_member's_sign": {"agree": 1, "disagree": 0, "too_close_to_tell": 1}, "on_each_pair's_order": {"agree": 1, "disagree": 0}, "mean_difference": -0.0895, "mean_absolute_difference_as_percent_of_the_mean_size": 15.4, "mean_absolute_difference_in_changes_between_members_as_percent_of_their_mean_size": 6.2}, "PBEsol against r²SCAN+rVV10": {"on_each_member's_sign": {"agree": 1, "disagree": 0, "too_close_to_tell": 1}, "on_each_pair's_order": {"agree": 1, "disagree": 0}, "mean_difference": 0.1, "mean_absolute_difference_as_percent_of_the_mean_size": 17.2, "mean_absolute_difference_in_changes_between_members_as_percent_of_their_mean_size": 10.7}, "LDA against r²SCAN+rVV10": {"on_each_member's_sign": {"agree": 1, "disagree": 0, "too_close_to_tell": 1}, "on_each_pair's_order": {"agree": 1, "disagree": 0}, "mean_difference": 0.29, "mean_absolute_difference_as_percent_of_the_mean_size": 50.1, "mean_absolute_difference_in_changes_between_members_as_percent_of_their_mean_size": 11.2}, "one-shot HSE06 against r²SCAN+rVV10": {"on_each_member's_sign": {"agree": 1, "disagree": 0, "too_close_to_tell": 1}, "on_each_pair's_order": {"agree": 1, "disagree": 0}, "mean_difference": -0.158, "mean_absolute_difference_as_percent_of_the_mean_size": 27.3, "mean_absolute_difference_in_changes_between_members_as_percent_of_their_mean_size": 4.6}}}, {"quantity": "the solution energy in the middle, against the dopants' and the host's own compounds, in eV for each atom of the first-named dopant", "methods_and_checks": ["Single points, in VASP unless another code is named, on r²SCAN+rVV10 structures that the learned potential PET-MAD searched, at 0 K with static nuclei. One-shot HSE06 is HSE06's energy and levels on r²SCAN+rVV10's orbitals, without self-consistency. Each member is in the lowest form that was found to keep its phase and its dopants' depth, and their sites in those needn't be alike. r²SCAN+rVV10's segregation energies, against 4 estimated from annealed surfaces (Y in ZrO2 and Al2O3, Ca in MgO and Mg in Al2O3): 143% off on average (our mark is 50%), and 3 are too large in size; 4 of 4 have the right sign. This missed our marks. Their trends across dopants, and the solution energies, are unchecked. A search with twice the effort, from another seed, found a lower form, by over 0.05 eV a cell, in 3 of 35 of the dopants' depths that keep their phase. The largest gain was 1.05 eV a cell, or 70% of their mean solution energy."], "members": [{"member": "monoclinic (P2₁/c), (-111)", "r²SCAN+rVV10": 2.314, "r²SCAN": 2.35, "PBEsol": 2.164, "LDA": 2.119, "one-shot HSE06": 2.408}, {"member": "polar orthorhombic (Pca2₁), (111), with 2 × (OH⁻ added on the polarisation's positive face and H⁺ added on its negative one)", "note": "Its top is the polarisation's negative face.", "r²SCAN+rVV10": 2.153, "r²SCAN": 2.303, "PBEsol": 1.976, "LDA": 1.831, "one-shot HSE06": 2.446}, {"member": "tetragonal (P4₂/nmc), (101)", "note": "Its record lists doubts.", "r²SCAN+rVV10": 0.774, "r²SCAN": 0.79, "PBEsol": 0.729, "LDA": 0.848, "one-shot HSE06": 0.91}], "agreement": {"margin": 0.03, "all methods": {"on_each_member's_sign": {"agree": 3, "disagree": 0}, "on_each_pair's_order": {"agree": 2, "disagree": 1}}, "r²SCAN against r²SCAN+rVV10": {"on_each_member's_sign": {"agree": 3, "disagree": 0}, "on_each_pair's_order": {"agree": 3, "disagree": 0}, "mean_difference": 0.0673, "mean_absolute_difference_as_percent_of_the_mean_size": 3.9, "mean_absolute_difference_in_changes_between_members_as_percent_of_their_mean_size": 8.7}, "PBEsol against r²SCAN+rVV10": {"on_each_member's_sign": {"agree": 3, "disagree": 0}, "on_each_pair's_order": {"agree": 3, "disagree": 0}, "mean_difference": -0.124, "mean_absolute_difference_as_percent_of_the_mean_size": 7.1, "mean_absolute_difference_in_changes_between_members_as_percent_of_their_mean_size": 8.6}, "LDA against r²SCAN+rVV10": {"on_each_member's_sign": {"agree": 3, "disagree": 0}, "on_each_pair's_order": {"agree": 3, "disagree": 0}, "mean_difference": -0.148, "mean_absolute_difference_as_percent_of_the_mean_size": 11.3, "mean_absolute_difference_in_changes_between_members_as_percent_of_their_mean_size": 25.7}, "one-shot HSE06 against r²SCAN+rVV10": {"on_each_member's_sign": {"agree": 3, "disagree": 0}, "on_each_pair's_order": {"agree": 2, "disagree": 1}, "mean_difference": 0.174, "mean_absolute_difference_as_percent_of_the_mean_size": 10.0, "mean_absolute_difference_in_changes_between_members_as_percent_of_their_mean_size": 12.9}}}, {"quantity": "the solution energy in the top layer, against the dopants' and the host's own compounds, in eV for each atom of the first-named dopant", "methods_and_checks": ["Single points, in VASP unless another code is named, on r²SCAN+rVV10 structures that the learned potential PET-MAD searched, at 0 K with static nuclei. One-shot HSE06 is HSE06's energy and levels on r²SCAN+rVV10's orbitals, without self-consistency. Each member is in the lowest form that was found to keep its phase and its dopants' depth, and their sites in those needn't be alike. r²SCAN+rVV10's segregation energies, against 4 estimated from annealed surfaces (Y in ZrO2 and Al2O3, Ca in MgO and Mg in Al2O3): 143% off on average (our mark is 50%), and 3 are too large in size; 4 of 4 have the right sign. This missed our marks. Their trends across dopants, and the solution energies, are unchecked. A search with twice the effort, from another seed, found a lower form, by over 0.05 eV a cell, in 3 of 35 of the dopants' depths that keep their phase. The largest gain was 1.05 eV a cell, or 70% of their mean solution energy."], "members": [{"member": "monoclinic (P2₁/c), (-111)", "r²SCAN+rVV10": 1.02, "r²SCAN": 1.088, "PBEsol": 0.979, "LDA": 0.884, "one-shot HSE06": 1.063}, {"member": "polar orthorhombic (Pca2₁), (111), with 2 × (OH⁻ added on the polarisation's positive face and H⁺ added on its negative one)", "note": "Its top is the polarisation's negative face.", "r²SCAN+rVV10": 0.767, "r²SCAN": 0.845, "PBEsol": 0.796, "LDA": 0.785, "one-shot HSE06": 0.987}, {"member": "tetragonal (P4₂/nmc), (101)", "note": "Its record lists doubts.", "r²SCAN+rVV10": 0.512, "r²SCAN": 0.387, "PBEsol": 0.521, "LDA": 0.92, "one-shot HSE06": 0.444}], "agreement": {"margin": 0.03, "all methods": {"on_each_member's_sign": {"agree": 3, "disagree": 0}, "on_each_pair's_order": {"agree": 1, "disagree": 2}}, "r²SCAN against r²SCAN+rVV10": {"on_each_member's_sign": {"agree": 3, "disagree": 0}, "on_each_pair's_order": {"agree": 3, "disagree": 0}, "mean_difference": 0.007, "mean_absolute_difference_as_percent_of_the_mean_size": 11.8, "mean_absolute_difference_in_changes_between_members_as_percent_of_their_mean_size": 40.0}, "PBEsol against r²SCAN+rVV10": {"on_each_member's_sign": {"agree": 3, "disagree": 0}, "on_each_pair's_order": {"agree": 3, "disagree": 0}, "mean_difference": -0.001, "mean_absolute_difference_as_percent_of_the_mean_size": 3.4, "mean_absolute_difference_in_changes_between_members_as_percent_of_their_mean_size": 13.8}, "LDA against r²SCAN+rVV10": {"on_each_member's_sign": {"agree": 3, "disagree": 0}, "on_each_pair's_order": {"agree": 1, "disagree": 2}, "mean_difference": 0.0967, "mean_absolute_difference_as_percent_of_the_mean_size": 24.4, "mean_absolute_difference_in_changes_between_members_as_percent_of_their_mean_size": 107.1}, "one-shot HSE06 against r²SCAN+rVV10": {"on_each_member's_sign": {"agree": 3, "disagree": 0}, "on_each_pair's_order": {"agree": 3, "disagree": 0}, "mean_difference": 0.065, "mean_absolute_difference_as_percent_of_the_mean_size": 14.4, "mean_absolute_difference_in_changes_between_members_as_percent_of_their_mean_size": 56.7}}}, {"quantity": "the change in the top's vacuum level over the bottom's, with the dopants in the top layer, in eV", "methods_and_checks": [{"for": ["monoclinic (P2₁/c), (-111)", "tetragonal (P4₂/nmc), (101)"], "about": "Single points, in VASP unless another code is named, on r²SCAN+rVV10 structures that the learned potential PET-MAD searched, at 0 K with static nuclei. One-shot HSE06 is HSE06's energy and levels on r²SCAN+rVV10's orbitals, without self-consistency. Each member is in the lowest form that was found to keep its phase and its dopants' depth, and their sites in those needn't be alike. It hasn't been checked against measurements. A search with twice the effort, from another seed, found a lower form, by over 0.05 eV a cell, in 3 of 35 of the dopants' depths that keep their phase. The largest gain was 1.05 eV a cell, or 70% of their mean solution energy. A doped film often has several nearly tied forms, and which is lowest can change the vacuum's step by 1 eV, or as much as its whole size."}, {"for": ["polar orthorhombic (Pca2₁), (111), with 2 × (OH⁻ added on the polarisation's positive face and H⁺ added on its negative one)"], "about": "Single points, in VASP unless another code is named, on r²SCAN+rVV10 structures that the learned potential PET-MAD searched, at 0 K with static nuclei. One-shot HSE06 is HSE06's energy and levels on r²SCAN+rVV10's orbitals, without self-consistency. Each member is in the lowest form that was found to keep its phase and its dopants' depth, and their sites in those needn't be alike. It hasn't been checked against measurements. A search with twice the effort, from another seed, found a lower form, by over 0.05 eV a cell, in 3 of 35 of the dopants' depths that keep their phase. The largest gain was 1.05 eV a cell, or 70% of their mean solution energy. With hydrogen on the faces, the levels depend on which of several nearly tied arrangements is lowest. In 33 of our first 94 watered films with several forms, those within 0.1 eV of each other differed by over 0.5 eV in the vacuum's step, and by up to 1.9 eV, or 30% of an ionisation energy. A doped film often has several nearly tied forms, and which is lowest can change the vacuum's step by 1 eV, or as much as its whole size."}], "members": [{"member": "monoclinic (P2₁/c), (-111)", "r²SCAN+rVV10": 0.44, "r²SCAN": 0.45, "PBEsol": 0.42, "LDA": 0.41}, {"member": "polar orthorhombic (Pca2₁), (111), with 2 × (OH⁻ added on the polarisation's positive face and H⁺ added on its negative one)", "note": "Its top is the polarisation's negative face.", "r²SCAN+rVV10": 0.3, "r²SCAN": 0.3, "PBEsol": 0.28, "LDA": 0.28}, {"member": "tetragonal (P4₂/nmc), (101)", "note": "Its record lists doubts.", "r²SCAN+rVV10": 0.62, "r²SCAN": 0.62, "PBEsol": 0.56, "LDA": 0.56}], "agreement": {"margin": 0.05, "all methods": {"on_each_member's_sign": {"agree": 3, "disagree": 0}, "on_each_pair's_order": {"agree": 3, "disagree": 0}}, "r²SCAN against r²SCAN+rVV10": {"on_each_member's_sign": {"agree": 3, "disagree": 0}, "on_each_pair's_order": {"agree": 3, "disagree": 0}, "mean_difference": 0.00333, "mean_absolute_difference_as_percent_of_the_mean_size": 0.7, "mean_absolute_difference_in_changes_between_members_as_percent_of_their_mean_size": 3.1}, "PBEsol against r²SCAN+rVV10": {"on_each_member's_sign": {"agree": 3, "disagree": 0}, "on_each_pair's_order": {"agree": 3, "disagree": 0}, "mean_difference": -0.0333, "mean_absolute_difference_as_percent_of_the_mean_size": 7.4, "mean_absolute_difference_in_changes_between_members_as_percent_of_their_mean_size": 12.5}, "LDA against r²SCAN+rVV10": {"on_each_member's_sign": {"agree": 3, "disagree": 0}, "on_each_pair's_order": {"agree": 3, "disagree": 0}, "mean_difference": -0.0367, "mean_absolute_difference_as_percent_of_the_mean_size": 8.1, "mean_absolute_difference_in_changes_between_members_as_percent_of_their_mean_size": 12.5}}}]}